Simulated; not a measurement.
{"formula": "Y3CoB7", "space_group": "Cmcm", "property": "plasma frequency and Fermi velocity", "method": {"name": "r²SCAN", "program": "The DFT code and BoltzTraP2 26.3.1", "known_error": "In our tests on 28 metals, its plasma frequencies missed the measured ones by 13% in the median and were mostly too high, most of all in the magnets Fe and FeSn, at 1.7 and 2.6 times the measured."}, "notes": ["BoltzTraP2 interpolated the bands from 165 irreducible k-points. The sums over the Fermi surface are at 300 K, without spin–orbit coupling. The plasma frequency is Drude's, unscreened. All electrons are taken to have one mean free path λ, which isn't calculated. Correlations that make electrons heavier are left out.", "These are the figures of the magnetic order that is given, and can change much with that order.", "The remaining notes are on the crystal's structure and ground state.", "r²SCAN puts the magnetic metals Cr, Fe and Co too low in energy beside many of their compounds, so one that has been made can seem unstable, most of all where that element is among its competing phases.", "r²SCAN can give a metal moments that are too large, or that the real one lacks, and can choose the wrong order."], "structure": {"cell": {"a": 3.41, "b": 15.74, "c": 9.336}, "sites": [["Y", "4c", 0, 0.2438, 0.25], ["Y", "8f", 0, 0.1053, 0.5609], ["Co", "4c", 0, 0.0545, 0.25], ["B", "4c", 0, 0.4611, 0.25], ["B", "8f", 0, 0.2724, 0.5332], ["B", "8f", 0, 0.3705, 0.6531], ["B", "8f", 0, 0.4782, 0.5981]], "relaxed_in": "r²SCAN", "starting_structure": "a calculated one from the Alexandria database"}, "values": {"plasma_frequency_eV": 1.79, "rms_fermi_velocity_1e5_m_per_s": 2.56, "resistivity_times_mean_free_path_1e-16_ohm_m2": 41.6, "lowest_plasma_frequency_eV": 1.23, "highest_plasma_frequency_eV": 2.48, "resistivity_times_mean_free_path_along_best_axis_1e-16_ohm_m2": 23.4, "resistivity_times_mean_free_path_along_worst_axis_1e-16_ohm_m2": 79.8}, "ground_state": {"method": "r²SCAN", "program": "dft", "energy_above_hull_meV_per_atom": 44, "magnetic_order": "antiferromagnetic"}, "notes_on_the_results": {"notes": ["The plasma frequency is 2.48 eV along a, 1.41 along b and 1.23 along c, with a root mean square of 1.79. On their own k-mesh, these sums have 0.21 states per eV and atom at the Fermi level.", "The resistivity times λ is 23.4 × 10⁻¹⁶ Ω m² along a, 59.6 along b and 79.8 along c, with a harmonic mean of 41.6."]}, "run_times": {"this_property": ["r²SCAN single point with band energies, 3 runs (22 atoms, 432 k-points, spin-polarised): from 58 s (bands at 72 k-points) to 2.0 min (bands at 320 k-points) on 16 vCPUs (AMD EPYC), summing to 4.2 min.", "BoltzTraP2, band interpolation and Boltzmann transport, 2 runs (22 atoms, 12 bands): 4 s (165 irreducible k-points) and 5 s (72 irreducible k-points) on 4 vCPUs (Intel Xeon).", "Together these used 69 vCPU-minutes."]}}